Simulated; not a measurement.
{"conductor": "Ru (hcp)", "grain_boundary": "asymmetric 64° boundary (8 -9 1 12)/(3 2 -5 -18)", "series": ["Asymmetric high-angle grain boundaries in Ru (hcp)"], "method_of_the_energies": "Plane-wave PAW DFT in our DFT code, at 0 K, without vibrations or spin–orbit coupling. The periodic cell has 286 atoms, and two boundaries about 16 Å apart, which an inversion makes alike. r²SCAN relaxed its atoms (to 0.015 eV/Å, on a coarser mesh, and without the program's test for saddles) and its third vector. The energies are single points on a mesh of 16 k-points in the whole zone, in a single layer along the normal, with a Gaussian smearing of 0.15 eV extrapolated to none, and with the search for lower electronic states on. Those in PBEsol and RPBE are on r²SCAN's structures, scaled evenly to each method's own bulk volume. The plane waves fade out smoothly around 450 eV in r²SCAN, 450 eV in PBEsol and 450 eV in RPBE. The boundary's energy is the excess over the perfect crystal, strained as each grain is, on the same k-points in the plane, so that much of their error cancels.", "method_of_the_resistance": "Landauer transmission at zero bias between two semi-infinite perfect crystals, from plane-wave PAW DFT in our DFT code, in r²SCAN, PBEsol and LAK (the meta-GGA of Lebeda, Aschebrock and Kümmel), all on one structure. The junction's potential comes from a slab of 419 atoms, with about 15 Å or more of each crystal, k-points that span 38 Å or more, a Gaussian smearing of 0.1 eV and no search for lower electronic states. Each crystal's potential comes from a bulk run of its own. The plane waves fade out smoothly around 450 eV in r²SCAN, 360 eV in PBEsol and 570 eV in LAK. The conductance per area, G, is averaged over the electrons' energies at 300 K, with the atoms at rest, and is summed over 42 inequivalent k-points in r²SCAN, on a fixed mesh of 10×8. With G₁ and G₂ the perfect crystals' ballistic conductances, the specific resistance is 1/G − (1/G₁ + 1/G₂)/2, a formula that takes the arriving electrons' directions to be randomised. 1 fΩ m² is 10⁻¹⁵ Ω m². The junction is one boundary of the periodic cell, cut midway to the next on each side, and not relaxed again. The program's second, refined self-consistent run was left out.", "structure_found_by": "Learned potentials only proposed the structures. 2 independent searches, and one more from their best, made 1,433 trials on the learned NEP89 and PET-MAD-XS, many with annealing, that varied the grains' slide and the boundary's number of atoms. The learned PET-MAD ranked the best. r²SCAN relaxed 5 candidates, and this is the lowest that ended soundly, as the relaxation's mesh ranked them. No larger repeat was tried, and the search kept the boundary to a layer about 10 Å thick.", "tests": "These tests began from our usual meshes, which have a single layer of k-points along the normal. We tested one randomly drawn high-angle boundary in each of nine conductors, in r²SCAN. Grains about 1.7 times as thick changed the energy by at most 3%. Outside MoSi2, they changed the resistance by 4% in Cu and by under 2% in the rest. In six, 18 Å of each crystal in place of 11, and a finer sum over k-points, each changed the resistance by under 1%. MoSi2's changed by 7% with a longer slab and by 2% with a finer sum. Searches twice as long, from other seeds, changed the energy by at most 1.9% for eight boundaries in elemental metals and eight in compounds, but two of their resistances by 5 and 9%. For one boundary each in CoAl, RhAl, IrAl, NiSi and NiSi2, 22 Å of each crystal in place of 15 changed the resistance by at most 0.4%, though a crystal's potential had strayed by up to 0.5 eV. On 15 ordered grain boundaries in 11 conductors, 25 Å of each crystal in the slab changed the resistance by at most 0.5%. As a second code, SIESTA with TBtrans repeated 21 of our smaller general boundaries and faults in PBEsol, on the same structures and by the same formula. Of those, 9 had guests, and all were drawn at random. Our DFT code's whole resistance differed from SIESTA's by a median 0.9%, and by at most 19%.", "lab_check": "This method missed its lab check. As a share of what measured polycrystals show for each boundary crossed, which is itself uncertain by up to twofold, the median resistance of three to five clean general boundaries was about 110% in Al, 30% in Cu and 30% in Ni. Against less certain measurements it was about 110% in Ag, 50% in Au and 90% in Mo. In Zn the search gave too few boundaries to compare. Earlier studies by this method missed too, as real boundaries in bulk metals resisted more than the calculated ones. These energies haven't been compared with measurements.", "geometry": {"chosen": "At random, from the boundaries with unlike planes on the two sides that fit a small periodic cell, are turned by over 15° and lie over 10° from a symmetric one. It stands for a general boundary, but isn't a draw from a real film's.", "lower grain": {"plane": "(8 -9 1 12)", "along_x": "[-2 -5 7 -3]"}, "upper grain": {"plane": "(3 2 -5 -18)", "along_x": "[-5 -2 7 -3]"}, "disorientation_deg": 64, "that_smallest_equivalent_rotation's_axis_from_the_boundary's_normal_deg": 71, "largest_strain_of_either_grain_in_the_plane_percent": 0.09, "r²SCAN_lattice_constants_A": [2.704, 2.704, 4.262]}, "energy_J_m2": {"r²SCAN": 2.11, "PBEsol": 2.25, "RPBE": 1.92}, "resistance": {"r²SCAN": {"specific_resistance_fOhm_m2": 0.692, "conductance_per_fOhm_m2": 0.7867, "perfect_crystal's_ballistic_conductance_per_fOhm_m2": {"lower grain": 1.69, "upper grain": 1.76}, "percent_of_channels_reflected": {"lower grain": 53.5, "upper grain": 55.4}, "percent_that_must_reflect_for_want_of_a_channel_at_the_same_wavevector_of_this_cell": {"lower grain": 2.0, "upper grain": 6.0}, "change_in_the_resistance_on_every_other_k_point_percent": 0.2}, "PBEsol": {"specific_resistance_fOhm_m2": 0.692, "conductance_per_fOhm_m2": 0.785, "perfect_crystal's_ballistic_conductance_per_fOhm_m2": {"lower grain": 1.68, "upper grain": 1.75}, "percent_of_channels_reflected": {"lower grain": 53.4, "upper grain": 55.2}, "percent_that_must_reflect_for_want_of_a_channel_at_the_same_wavevector_of_this_cell": {"lower grain": 2.0, "upper grain": 6.0}, "change_in_the_resistance_on_every_other_k_point_percent": 0.4}, "LAK": {"specific_resistance_fOhm_m2": 0.699, "conductance_per_fOhm_m2": 0.7837, "perfect_crystal's_ballistic_conductance_per_fOhm_m2": {"lower grain": 1.7, "upper grain": 1.77}, "percent_of_channels_reflected": {"lower grain": 53.8, "upper grain": 55.7}, "percent_that_must_reflect_for_want_of_a_channel_at_the_same_wavevector_of_this_cell": {"lower grain": 2.0, "upper grain": 6.0}, "change_in_the_resistance_on_every_other_k_point_percent": 0.0}}, "its_range_across_methods_as_percent_of_their_mean": 1.0, "resistivity_that_one_such_boundary_across_a_line_every_10_nm_would_add_uOhm_cm": {"r²SCAN": 6.92, "PBEsol": 6.92, "LAK": 6.99}, "resistance_over_that_of_a_wall_that_scatters_every_electron_at_random": {"r²SCAN": 1.2, "PBEsol": 1.2, "LAK": 1.2}, "copper_by_the_same_methods": {"of": "the mean of six asymmetric high-angle grain boundaries", "specific_resistance_fOhm_m2": {"r²SCAN": 0.185, "PBEsol": 0.184, "LAK": 0.19}, "this_one's_over_that": {"r²SCAN": 3.7, "PBEsol": 3.8, "LAK": 3.7}}, "another_form_of_this_boundary": {"about": "In r²SCAN, the next form, as the relaxation's mesh ranked them.", "energy_J_m2": 2.12, "specific_resistance_fOhm_m2": 0.73}, "the_boundary": {"about": "In r²SCAN, against the perfect crystal with as many atoms. An atom is disturbed if its dozen or so nearest neighbours lie, as a root mean square, over 0.26 Å from their places on either side.", "repeat's_area_A2": 124.5, "excess_volume_A3_per_A2": 0.28, "disturbed_atoms_per_nm2": 32.9, "thickness_of_their_layer_A": 5.3, "change_in_pairs_within_3.24_A_per_nm2": {"Ru–Ru": -15.3}, "shortest_distances_A": {"Ru–Ru": {"here": 2.32, "in_the_bulk": 2.64}}, "roomiest_hole's_distance_to_its_atoms_A": {"here": 2.22, "in_the_bulk": 1.89}}, "structure": {"repeat_in_the_plane_A": [[10.6408, 0.0, 0.0], [1.3638, 11.6981, 0.0]], "lower_crystal": {"fills_the_heights_below_A": 0.0, "vectors_A": [[-10.6408, 0.0, 0.0], [-1.3638, -11.6981, 0.0], [2.4041, -1.2175, 0.2169]], "atoms_A": [["Ru", 1.792, 7.584, -2.567], ["Ru", 1.282, 7.027, -0.036]]}, "atoms_between_A": [["Ru", 10.721, 4.665, 0.042], ["Ru", 3.679, 5.821, 0.178], ["Ru", 2.486, 3.448, 0.227], ["Ru", 6.098, 4.585, 0.381], ["Ru", 4.889, 2.227, 0.467], ["Ru", 8.492, 3.369, 0.627], ["Ru", 7.293, 1.015, 0.7], ["Ru", 10.873, 2.147, 0.828], ["Ru", 11.052, 11.496, 0.89], ["Ru", 2.668, 0.935, 1.061], ["Ru", 2.845, 10.295, 1.143], ["Ru", 6.419, 11.423, 1.272], ["Ru", 5.227, 9.064, 1.337], ["Ru", 8.84, 10.201, 1.478], ["Ru", 7.621, 7.858, 1.582], ["Ru", 11.241, 9.01, 1.685], ["Ru", 10.038, 6.627, 1.77], ["Ru", 3.011, 7.77, 1.889], ["Ru", 1.804, 5.427, 1.986], ["Ru", 4.216, 4.189, 2.117], ["Ru", 5.399, 6.553, 2.149], ["Ru", 7.785, 5.331, 2.334], ["Ru", 6.605, 2.961, 2.438], ["Ru", 10.223, 4.1, 2.573], ["Ru", 9.019, 1.738, 2.652], ["Ru", 1.954, 2.91, 2.754], ["Ru", 0.762, 0.548, 2.831], ["Ru", 4.427, 1.66, 3.037], ["Ru", 4.562, 11.031, 3.123], ["Ru", 6.95, 9.81, 3.307], ["Ru", 6.775, 0.468, 3.312], ["Ru", 10.552, 10.888, 3.434], ["Ru", 9.344, 8.581, 3.494], ["Ru", 1.138, 7.405, 3.634], ["Ru", 2.328, 9.728, 3.766], ["Ru", 4.699, 8.52, 3.868], ["Ru", 3.498, 6.2, 3.981], ["Ru", 7.136, 7.244, 4.122], ["Ru", 5.945, 4.91, 4.173], ["Ru", 9.496, 6.139, 4.249], ["Ru", 8.327, 3.728, 4.324], ["Ru", 3.647, 3.731, 4.508], ["Ru", 1.333, 4.853, 4.55], ["Ru", 2.472, 1.254, 4.677], ["Ru", 10.746, 2.557, 4.692], ["Ru", 6.136, 2.399, 5.016], ["Ru", 8.554, 1.066, 5.135], ["Ru", 4.857, 0.125, 5.248], ["Ru", 8.661, 10.492, 5.302], ["Ru", 0.261, 0.06, 5.348], ["Ru", 11.044, 9.42, 5.582], ["Ru", 6.382, 9.2, 5.7], ["Ru", 4.01, 10.405, 5.731], ["Ru", 2.922, 8.073, 5.828], ["Ru", 5.227, 6.877, 5.844], ["Ru", 11.282, 6.948, 6.015], ["Ru", 8.954, 7.979, 6.044], ["Ru", 9.999, 4.614, 6.147], ["Ru", 7.362, 5.229, 6.349], ["Ru", 3.932, 2.574, 6.502], ["Ru", 3.119, 5.397, 6.567], ["Ru", 8.406, 2.807, 6.772], ["Ru", 1.442, 3.339, 7.01], ["Ru", 2.137, 0.79, 7.078], ["Ru", 6.777, 0.522, 7.135], ["Ru", 1.874, 10.381, 7.51], ["Ru", 7.047, 7.528, 7.539], ["Ru", 6.12, 3.111, 7.615], ["Ru", 10.413, 1.246, 7.834], ["Ru", 6.464, 10.277, 7.848], ["Ru", 0.886, 5.734, 7.999], ["Ru", 4.552, 8.246, 8.073], ["Ru", 5.415, 5.618, 8.096], ["Ru", 10.717, 8.479, 8.102], ["Ru", 4.479, 0.992, 8.318], ["Ru", 10.09, 10.966, 8.485], ["Ru", 9.82, 3.868, 8.542], ["Ru", 9.08, 6.405, 8.713], ["Ru", 3.652, 3.684, 8.714], ["Ru", 4.083, 10.706, 8.841], ["Ru", 7.978, 1.891, 9.08], ["Ru", 3.101, 6.243, 9.101], ["Ru", 8.39, 9.022, 9.182], ["Ru", 1.955, 1.703, 9.371], ["Ru", 7.359, 4.478, 9.44], ["Ru", 2.363, 8.757, 9.518], ["Ru", 7.712, 11.591, 9.67], ["Ru", 1.364, 4.151, 9.883], ["Ru", 1.624, 11.373, 9.912], ["Ru", 6.606, 7.028, 9.95], ["Ru", 5.589, 2.491, 10.125], ["Ru", 11.244, 6.835, 10.216], ["Ru", 5.942, 9.586, 10.308], ["Ru", 10.241, 2.202, 10.435], ["Ru", 10.584, 9.387, 10.569], ["Ru", 4.905, 5.054, 10.57], ["Ru", 3.867, 0.48, 10.757], ["Ru", 9.533, 4.844, 10.853], ["Ru", 4.245, 7.652, 10.943], ["Ru", 8.531, 0.233, 11.024], ["Ru", 8.855, 7.395, 11.218], ["Ru", 3.224, 3.051, 11.228], ["Ru", 3.527, 10.204, 11.362], ["Ru", 7.818, 2.846, 11.492], ["Ru", 2.509, 5.658, 11.634], ["Ru", 8.164, 9.958, 11.669], ["Ru", 1.484, 1.065, 11.865], ["Ru", 7.144, 5.403, 11.919], ["Ru", 1.814, 8.234, 12.042], ["Ru", 6.112, 0.848, 12.12], ["Ru", 0.776, 3.653, 12.317], ["Ru", 6.443, 7.998, 12.355], ["Ru", 11.777, 10.793, 12.48], ["Ru", 5.434, 3.428, 12.586], ["Ru", 10.734, 6.245, 12.713], ["Ru", 5.762, 10.557, 12.76], ["Ru", 9.708, 1.666, 12.931], ["Ru", 4.732, 6.02, 13.007], ["Ru", 10.056, 8.812, 13.124], ["Ru", 3.714, 1.434, 13.233], ["Ru", 9.028, 4.253, 13.372], ["Ru", 4.05, 8.577, 13.431], ["Ru", 9.358, 11.381, 13.559], ["Ru", 3.026, 4.026, 13.668], ["Ru", 8.34, 6.835, 13.796], ["Ru", 3.36, 11.151, 13.864], ["Ru", 7.312, 2.26, 14.017], ["Ru", 2.331, 6.608, 14.085], ["Ru", 7.65, 9.406, 14.219], ["Ru", 1.307, 2.031, 14.311], ["Ru", 6.62, 4.854, 14.451], ["Ru", 1.637, 9.176, 14.509], ["Ru", 5.599, 0.275, 14.655], ["Ru", 0.618, 4.623, 14.745], ["Ru", 5.931, 7.425, 14.878], ["Ru", 10.226, 0.043, 14.945], ["Ru", 4.907, 2.86, 15.101], ["Ru", 10.565, 7.199, 15.167], ["Ru", 5.247, 9.997, 15.312], ["Ru", 9.541, 2.631, 15.382], ["Ru", 4.216, 5.443, 15.54], ["Ru", 9.877, 9.761, 15.598], ["Ru", 3.188, 0.869, 15.744]], "upper_crystal": {"fills_the_heights_above_A": 15.781, "vectors_A": [[-10.6408, 0.0, 0.0], [-1.3638, -11.6981, 0.0], [-1.0267, -4.5604, 0.2167]], "atoms_A": [["Ru", 3.19, 0.878, 15.745], ["Ru", 1.994, -0.543, 13.866]]}}, "notes_on_the_results": {"doubts": ["In r²SCAN another form, within 0.02 J/m² of this one, resists 6% more."]}, "run_times": ["r²SCAN relaxation of the bulk, in our DFT code (2 atoms): 11 s on 16 vCPUs (AMD EPYC).", "r²SCAN relaxation of the two strained crystals, in our DFT code (2 atoms): 18 s on one H200.", "search for the boundary's low forms, on the learned potentials NEP89, PET-MAD-XS and PET-MAD, 3 runs: 2,382 to 2,672 s each on 32 vCPUs (AMD EPYC, Intel Xeon).", "r²SCAN relaxation of a form of the boundary, in our DFT code (286 atoms): 19 s on one H100.", "r²SCAN single points of the grains' perfect crystals, in our DFT code, 2 runs (2 atoms): 11 to 14 s each on one H200.", "r²SCAN relaxation of a form of the boundary, in our DFT code, 4 runs (282 to 304 atoms): 18 to 20 s each on one H200.", "r²SCAN single point of the bicrystal, in our DFT code, 2 runs (286 atoms): 93 to 97 s each on one H200.", "PBEsol relaxation of the bulk, in our DFT code (2 atoms): 8 s on 16 vCPUs (AMD EPYC).", "PBEsol single point of the bicrystal, in our DFT code (286 atoms): 64 s on one H200.", "PBEsol single points of the grains' perfect crystals, in our DFT code (2 atoms): 16 s on one H200.", "RPBE relaxation of the bulk, in our DFT code (2 atoms): 9 s on 16 vCPUs (AMD EPYC).", "RPBE single point of the bicrystal, in our DFT code (286 atoms): 52 s on one H200.", "RPBE single points of the grains' perfect crystals, in our DFT code (2 atoms): 13 s on one H200.", "r²SCAN transmission in our DFT code, 2 runs (419 atoms): 362 to 393 s each on one H200.", "PBEsol transmission in our DFT code (419 atoms): 308 s on one H200.", "LAK transmission in our DFT code (419 atoms): 474 s on one H200."]}